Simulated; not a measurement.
{"formula": "Y2Au5F21", "space_group": "P2/c", "property": "large polarons", "method": {"name": "r²SCAN, by Fröhlich's model and Feynman's solution of it, from the band masses, the Born charges and the vibrations at Γ", "program": "dft", "known_error": "In our tests on six simple semiconductors and halides, the electrons' coupling lay within 20% of the value that follows from measurements in five (listed by Devreese, arXiv:cond-mat/0004497) and was half of it in CuCl (whose measured phonon we took from memory), and holes, edges of d or f bands and compounds of Pb, Bi or Po weren't tested."}, "notes": ["Spin–orbit coupling is left out. Where an edge is made of the levels of Au, other than s levels, it can change that carrier's mass severalfold, and the other values change with the mass.", "Masses are in electron masses, at the polar phonons' energy from each band edge, and α is the Fröhlich coupling. The model leaves out short-range forces, which can trap a carrier whatever its α.", "Here k is in the reciprocal vectors of the cell that is given.", "The remaining notes are on the crystal's structure and ground state.", "In our tests on compounds of Rh, Ir, Pd, Pt or Au with oxygen or a halogen, the gap in r²SCAN was typically 30 to 50% narrower than HSE06's, which may itself be too wide.", "With spin–orbit coupling a gap in r²SCAN is usually too narrow, so it needn't be nearer the real one than the gap without."], "caution": "Some of these results are doubtful; see the notes after them.", "values": {"electron_frohlich_coupling": null, "electron_polaron_binding_meV": null, "electron_polaron_mass_m_e": null, "hole_frohlich_coupling": null, "hole_polaron_binding_meV": null, "hole_polaron_mass_m_e": null, "mean_longitudinal_polar_phonon_meV": null}, "structure": {"cell": {"a": 9.006, "b": 7.952, "c": 14.763, "beta": 126.43}, "sites": [["Y", "4g", 0.3137, 0.3296, 0.4983], ["Au", "2e", 0, 0.9738, 0.25], ["Au", "4g", 0.1931, 0.4387, 0.7072], ["Au", "4g", 0.3728, 0.1736, 0.0976], ["F", "2b", 0.5, 0.5, 0], ["F", "4g", 0.0342, 0.46, 0.416], ["F", "4g", 0.101, 0.1983, 0.8619], ["F", "4g", 0.1028, 0.1422, 0.369], ["F", "4g", 0.1939, 0.2953, 0.6018], ["F", "4g", 0.1922, 0.4145, 0.311], ["F", "4g", 0.2437, 0.1636, 0.1628], ["F", "4g", 0.3608, 0.417, 0.1056], ["F", "4g", 0.3789, 0.0681, 0.5913], ["F", "4g", 0.4135, 0.3198, 0.8224], ["F", "4g", 0.4826, 0.1739, 0.4621]], "relaxed_in": "r²SCAN", "starting_structure": "a measured one from the Crystallography Open Database"}, "ground_state": {"method": "r²SCAN", "program": "dft", "energy_above_hull_meV_per_atom": 0, "magnetic_order": "none"}, "notes_on_the_results": {"notes": ["A vibration at Γ is too near zero to tell whether the crystal would distort. It lies at 10i cm⁻¹, and its kinetic energy is 69% F and 29% Au.", "ε∞ is 2.66. What follows is for the undistorted crystal, and leaves out any vibration that stays imaginary with the long wave's own field. By the others, 1/ε∞ − 1/ε₀, as a mean over directions, is 0.201. The longitudinal polar modes that screen most lie between 17 and 81 meV. One mean stands for them only roughly. Of all this, only ε∞ counts as a value.", "Electrons, at Γ: the conductivity mass is 3.6, and α uses ⟨√m⟩² = 4.4. Summed over the polar modes, α is 8.71, and with a mean phonon of 37 meV the length √(ħ/2mω) is 4.8 Å. The polaron is bound by 403 meV, and its mass is 440. With the band's anisotropy, the coupling is taken to add to the polaron's mass as α = 10.16 would in a round band. By direction and band, the masses run from about 2.0 to 11 or more, so one mass stands for them only roughly. The polaron's binding and mass are unsure, since so strongly coupled a carrier may well trap itself and hop, which a large polaron's model doesn't describe. None of these numbers for the electrons counts as a value, since the crystal may distort.", "Holes, at the zone-boundary point k = (0.5, 0, 0): the conductivity mass is 3.1, and α uses ⟨√m⟩² = 28. Summed over the polar modes, α is 22.26, and with a mean phonon of 37 meV the length √(ħ/2mω) is 1.9 Å. The polaron is bound by 2040 meV, and its mass is 13000. By direction and band, the masses run from about 8.9 to 140 or more, so one mass stands for them only roughly. The polaron's binding and mass are unsure, since so strongly coupled a carrier may well trap itself and hop, which a large polaron's model doesn't describe. None of these numbers for the holes counts as a value, since the crystal may distort, and since in some directions their band turns back short of the energy at which its mass is fitted, which can make the conductivity mass several times too light.", "The remaining notes are on the crystal's structure and ground state.", "The ground state's band edges weren't searched for again with spin–orbit coupling, so its gap with that may be too wide."]}, "run_times": {"this_property": ["r²SCAN DFPT Γ-point phonons, permittivity and Born charges with their ground state (56 atoms, 24 k-points, further k-points of its own for the field's response): 10 min on 16 vCPUs (AMD EPYC).", "r²SCAN single point with band energies, 2 runs (56 atoms, 18 k-points, bands at 105 k-points): 1.8 to 2.5 min each on 16 vCPUs.", "Together these used 3.8 vCPU-hours."]}}